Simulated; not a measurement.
{"formula": "RbNaTe", "space_group": "P4/nmm", "property": "spin–orbit splittings at the band edges", "method": {"name": "r²SCAN with spin–orbit coupling", "program": "dft", "known_error": "In our tests on 11 semiconductors with no atom heavier than tellurium, r²SCAN's split-off energies were typically 5% under the measured ones (in Carrier and Wei, arXiv:cond-mat/0403409), while its gaps are usually too narrow, and its spin splittings have had only one test against measurement (Sakano et al., arXiv:1205.3005)."}, "notes": ["The bands, and so the gap, were made self-consistent with spin–orbit coupling, with no atom moved.", "The crystal has an inversion, which with time reversal keeps every level twofold, so no band's spins are split.", "The remaining notes are on the crystal's structure and ground state.", "The gap in r²SCAN+rVV10 is typically 20 to 30% too narrow, by our tests.", "With spin–orbit coupling a gap in r²SCAN+rVV10 is usually too narrow, so it needn't be nearer the real one than the gap without."], "structure": {"origin_choice": 2, "cell": {"a": 5.141, "c": 8.31}, "sites": [["Rb", "2c", 0.25, 0.25, 0.3447], ["Na", "2a", 0.75, 0.25, 0], ["Te", "2c", 0.25, 0.25, 0.7862]], "relaxed_in": "r²SCAN+rVV10", "starting_structure": "a calculated one, made by putting other elements into a structure from the Materials Project or the Crystallography Open Database and relaxing it with the learned potential PET-OMat"}, "values": {"r²SCAN_gap_without_the_coupling_eV": 2.61, "r²SCAN_gap_with_the_coupling_eV": 2.37, "valence_top_at": "Z", "conduction_bottom_at": "Γ", "valence_spin_splitting_meV": 0, "valence_spin_splitting_coefficient_α_eV_Å": 0, "conduction_spin_splitting_meV": 0, "conduction_spin_splitting_coefficient_α_eV_Å": 0}, "ground_state": {"method": "r²SCAN+rVV10", "program": "dft", "energy_above_hull_meV_per_atom": 0, "magnetic_order": "none"}, "notes_on_the_results": {"notes": ["Without the coupling, neither edge is a threefold level that lies clear of the other bands, so no split-off energy is given."]}, "run_times": {"this_property": ["r²SCAN single point, 2 runs (6 atoms): 7 s (75 k-points) and 11 s (192 k-points) on 4 vCPUs (Intel Xeon).", "r²SCAN single point with band energies, 2 runs (6 atoms, 75 k-points): 5 s (bands at 7 k-points) and 11 s (bands at 40 k-points) on 4 vCPUs (Intel Xeon).", "r²SCAN+SOC single point with band energies (6 atoms, 75 k-points, with a search for the band edges over many further k-points): 8 s on 16 vCPUs (Intel Xeon).", "Together these used 4.4 vCPU-minutes."]}}